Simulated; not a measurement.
{"property": "capture of carriers at a defect's level", "host": "monoclinic ZrO₂", "formula": "ZrO2", "space_group": "P2_1/c", "defect": "Sb on a site of Zr", "symbol": "Sb_Zr", "level": "(+1/0)", "series": ["Capture at the levels of Sb_Zr in monoclinic ZrO₂", "Capture at the (+1/0) level of Sb_Zr in monoclinic ZrO₂, alone and with a neighbouring defect", "Capture at the (+1/0) level of defects on a site of Zr in monoclinic ZrO₂", "Capture at the (+1/0) level of Sb on a cation's site, in several hosts"], "method": "Every value is calculated by DFT, and not measured, in our plane-wave PAW DFT code. Each is under its method's name: the screened hybrid HSE06; DD-r²SCAN, which is r²SCAN with a share of 1/ε∞ = 0.206 of unscreened exact exchange; the middle-range hybrid HISS; or plain r²SCAN, whose gap is too narrow. The cell has 144 sites, on r²SCAN's lattice, with one mean-value k-point and smooth cutoffs centred on 510 eV (HSE06 and HISS) and 540 eV (DD-r²SCAN and r²SCAN). Each charge's start came from a search of many sites, shapes and spins in r²SCAN and HSE06. HSE06 relaxed those starts. To find two states that a downhill path joins, one charge's structure is then given the other charge and relaxed. Each method relaxed both states at those spins, and followed each along the line through the minima, with closed shells kept unpolarised. Lower electronic states were searched for at both minima's structures, and not at the other points. The points take a looser SCF tolerance than the default, which moved a test's energy by under 0.2 meV. Where the carrier leaves its orbital on the defect, the difference of the two curves is extended as a straight line. Levels have Kumagai and Oba's correction (Phys. Rev. B 89, 195205), and count from that method's own band edges. The ions beyond the cell are added, as a second vibration that a point charge displaces, to the relaxation energies, Huang–Rhys factors, light, barriers and cross-sections. Cross-sections follow Alkauskas, Yan and Van de Walle (Phys. Rev. B 90, 075202), on each method's anharmonic curves. All take HSE06's electron–phonon coupling with the bands within 26 meV of the edge, uncorrected for the cell's charge, and a point charge's Sommerfeld factor at HSE06's harmonic mean mass. That analysis is by our own code. There is no spin–orbit coupling, dispersion term, vibrational entropy or narrowing of the gap by vibrations.", "lab_check": {"result": "This kind missed most of the marks that were set before it was compared with measurements. Only its levels passed. The figures are HSE06's, mostly for Si, Ge and GaN, and no gate oxide or silicon nitride was checked.", "levels": "Passed in HSE06 and DD-r²SCAN, and missed in the other two. 55 of 57 were found, and missed by 0.13 eV on average (10% of the gap), and by up to 0.67. DD-r²SCAN's missed by 0.13, HISS's by 0.18 and r²SCAN's by 0.28. Differences within a host missed by 0.14 eV, which is 90% of their mean size, though those over 0.2 eV had the right sign in 93% of pairs. The only three in oxides (Ga₂O₃ and ZnO) were all about 0.4 eV too shallow (34 to 71% of their depth). HSE06's gaps of GaN and AlN are 8% too narrow, and the other hybrids' 5 to 16% too wide. Oxides' gaps may be further off.", "relaxation_energies": "Missed. 20 were too large by 0.17 eV on average (53% of the measured mean), as an offset and not a factor, and the other hybrids' were larger still. In GaN about 0.07 eV of that comes from how the measured ones are defined. Changes within a host were good to 28%, and those over 0.1 eV had the right sign in 96% of pairs. Ten phonon energies were 37% too low, largely as they leave out the ions beyond the cell.", "light": "Missed. All 16 energies were too low, by 0.45 eV on average (17%; DD-r²SCAN's missed by 12% and HISS's by 11%) and by up to 1.3 in ZnO, though changes over 0.2 eV within a host all had the right sign. Ten widths in GaN were within 11% on average, but their order was unreliable.", "cross_sections": "Missed badly. 30 of 44 got a value. The 16 that release under three times their relaxation energy were off by a median factor of 10, and by up to 10⁵. The other 14 were off by a median factor of about 6,000, and by up to 10¹⁰ or more, nearly all too low, as were all 7 at attractive centres.", "barriers": "Missed. The cross-sections' own had a value for only 11, which missed by 0.02 eV on average, or as much as their size. Of the 16 classical barriers on the curves, 8 were under 0.1 eV, and the rest were 0.12 to 2.3 eV. So a high barrier or a small cross-section here doesn't show that the real capture is slow."}, "known_error": "A random sample, of 69 levels of 25 defects, was repeated in HSE06 in a cell about twice as large, at one k-point. In gaps over 2 eV the levels moved by 0.3% of the gap on average, the relaxation energies by 1.5% of their mean and the barriers by 5% of theirs. In narrower gaps those were 1.3%, 7% and 27%, the last mostly in a few cases. Cross-sections typically moved under twofold, but at worst by over 10⁵ (in Ge). By the later, fuller set of those repeats, about one in nine distances between the minima, and one in seven Huang–Rhys factors, moved by 10% or more. Searching 26 crossings in all coordinates changed their barriers by about 20% of their mean, and lowered 5 by over 0.1 eV. In a small cell, VASP's HSE06 repeated 172 sums of the two relaxation energies to 0.3% of their mean in the wider gaps, and to 0.5% in the narrower. In one more it ended in another electronic state, and was 55% higher. A barrier that rests on an extended curve is rough. Searching 47 defects again, with three times the random moves, found a state that was over 0.1 eV lower at 5 of their 154 stable charges (3%), all in oxides.", "definitions": "Q is the mass-weighted distance along the straight line from the higher charge's minimum (x = 0) to the lower's (x = 1). A charge's relaxation energy is its energy at the other's structure above its own minimum. Its phonon energy is from the cell's curvature along Q about that minimum, and its Huang–Rhys factor counts the phonons in its relaxation. A barrier on the curves is the least classical energy at which the two states meet, with the carrier at its band's edge. Tunnelling or a crossing off the line can make a real activation energy far lower, and a repulsive centre's field adds to it. Marcus's is (released − λ)²/4λ, for the mean relaxation energy λ, where the two are within twofold. A capture is inverted if it releases more than the final charge's relaxation energy. Light's energies are vertical ones, between the level and that band's edge. They're given where they lie in the gap and both charges keep the carrier on the defect, and don't show that it glows. A width is at half height, for a Gaussian. It takes one vibration along the line for all those in the cell, and so is narrower than they would give wherever soft and stiff ones both take part. A cross-section is for direct capture by many phonons alone, into one final structure, and is the coefficient over √(3kT/m), with the density-of-states mass. It leaves out capture through excited or hydrogen-like states, other vibrations, Auger capture and light, so a real one can be far larger. The carrier is taken to be in its band, though many oxides trap holes by themselves. A host's atom between the sites, with an empty site beside it, has sometimes just swung aside by about 1 Å, with its bonds whole. A small v is a vacancy.", "notes_with_values_in_HSE06_unless_they_name_another_method": ["In this host HSE06 traps a hole with no defect, about 0.18 eV from its band's edge. So a defect binds one only by as much as its level is deeper than that.", "Some of these results are doubtful; see the notes after them."], "band_gap_eV": {"HSE06": 5.29, "DD-r²SCAN": 6.01, "HISS": 6.14, "r²SCAN": 4.15}, "level_above_valence_band_eV": {"HSE06": 3.54, "DD-r²SCAN": 4.03, "HISS": 4.3, "r²SCAN": 2.77}, "distance_between_the_minima_u½Å": {"HSE06": 2.59, "DD-r²SCAN": 2.62, "HISS": 2.75, "r²SCAN": 2.28}, "longest_move_of_an_atom_Å": {"HSE06": 0.3, "DD-r²SCAN": 0.32, "HISS": 0.33, "r²SCAN": 0.26}, "part_of_each_relaxation_energy_from_ions_beyond_the_cell_eV": 0.27, "states": [{"charge": 1, "net_spin_μB": 0, "structure_in_HSE06": "One Sb lies on a 7-fold site of Zr, with 6 O at 1.95 to 2.10 Å.", "relaxation_energy_eV": {"HSE06": 1.46, "DD-r²SCAN": 1.58, "HISS": 1.72, "r²SCAN": 1.28}, "phonon_energy_meV": {"HSE06": 45, "DD-r²SCAN": 47, "HISS": 47, "r²SCAN": 46}, "Huang_Rhys_factor": {"HSE06": 30.0, "DD-r²SCAN": 31.0, "HISS": 34.0, "r²SCAN": 25.0}}, {"charge": 0, "net_spin_μB": 1, "structure_in_HSE06": "One Sb lies on a 7-fold site of Zr, with 7 O at 2.00 to 2.55 Å.", "relaxation_energy_eV": {"HSE06": 1.42, "DD-r²SCAN": 1.48, "HISS": 1.61, "r²SCAN": 1.19}, "phonon_energy_meV": {"HSE06": 38, "DD-r²SCAN": 39, "HISS": 39, "r²SCAN": 40}, "Huang_Rhys_factor": {"HSE06": 33.0, "DD-r²SCAN": 34.0, "HISS": 37.0, "r²SCAN": 26.0}}], "electron_capture": {"reaction": "Sb_Zr(+1) + e⁻ → Sb_Zr(0)", "centre": "attractive", "energy_released_eV": {"HSE06": 1.75, "DD-r²SCAN": 1.98, "HISS": 1.84, "r²SCAN": 1.38}, "barrier_rests_on_an_extended_curve_in": "HSE06, DD-r²SCAN, HISS and r²SCAN", "barrier_on_the_curves_eV": {"HSE06": 0.03, "DD-r²SCAN": 0.08, "HISS": 0.0, "r²SCAN": 0.01}, "Marcus's_barrier_eV": {"HSE06": 0.02, "DD-r²SCAN": 0.03, "HISS": 0.0, "r²SCAN": 0.0}, "emitted_light_eV": {"HSE06": 0.33, "DD-r²SCAN": 0.5, "HISS": 0.23, "r²SCAN": 0.19}, "absorbed_light_that_frees_the_carrier_eV": {"HSE06": 3.21, "DD-r²SCAN": 3.56, "HISS": 3.56, "r²SCAN": 2.66}, "doubts_on_the_cross_section": "A value over 1.4e-14 cm² passes what s-wave scattering allows at 300 K, so it only shows that the capture is very fast.", "direct_multiphonon_cross_section_at_300_K_cm²": {"HSE06": 2.2e-13, "DD-r²SCAN": 8.5e-14, "HISS": 3.9e-13, "r²SCAN": 2.8e-13}, "its_range_among_the_hybrids_in_decades": 0.7, "in_HSE06": {"coupling_eV_per_u½Å": 0.043, "coupling_taken_at": "Sb_Zr(0)", "Sommerfeld_factor_at_300_K": 9.7, "coefficient_at_300_K_cm³_per_s": 1.4e-06, "cross_section_cm²": {"150 K": 3.9e-13, "450 K": 1.6e-13}, "its_activation_energy_near_300_K_eV": -0.02}}, "hole_capture": {"reaction": "Sb_Zr(0) + h⁺ → Sb_Zr(+1)", "centre": "neutral", "energy_released_eV": {"HSE06": 3.54, "DD-r²SCAN": 4.03, "HISS": 4.3, "r²SCAN": 2.77}, "Marcus's_barrier_eV": {"HSE06": 0.77, "DD-r²SCAN": 1.02, "HISS": 1.03, "r²SCAN": 0.48}, "emitted_light_eV": {"HSE06": 2.08, "DD-r²SCAN": 2.45, "HISS": 2.57, "r²SCAN": 1.49}, "its_width_at_0_K_eV": {"HSE06": 0.57, "DD-r²SCAN": 0.59, "HISS": 0.61, "r²SCAN": 0.56}, "absorbed_light_that_frees_the_carrier_eV": {"HSE06": 4.96, "DD-r²SCAN": 5.51, "HISS": 5.91, "r²SCAN": 3.96}, "direct_multiphonon_cross_section_at_300_K_cm²": {"HSE06": 1.5e-24, "DD-r²SCAN": "under 1e-24", "HISS": "under 1e-24", "r²SCAN": 1.1e-20}, "in_HSE06": {"coupling_eV_per_u½Å": 0.0091, "coupling_taken_at": "Sb_Zr(+1)", "Sommerfeld_factor_at_300_K": 1.0, "coefficient_at_300_K_cm³_per_s": 9.7e-18, "cross_section_cm²": {"150 K": "under 1e-24", "450 K": 2.3e-23}}}, "agreement_between_methods": {"the_level_lies": {"in the gap's upper half": "HSE06, DD-r²SCAN, HISS and r²SCAN"}, "the_lower_barrier_on_the_curves_is": {"the electron's": "HSE06, DD-r²SCAN, HISS and r²SCAN"}, "the_electron's_capture_is": {"inverted": "HSE06, DD-r²SCAN, HISS and r²SCAN"}, "the_hole's_capture_is": {"inverted": "HSE06, DD-r²SCAN, HISS and r²SCAN"}, "range_of_λ_among_the_hybrids_as_percent_of_its_mean": 15}, "atoms_in_HSE06": {"orbital_that_takes_the_carrier": "By Löwdin's projections at x = 0.5 and one k-point, which can make like atoms differ, it has 38% on Sb1 (mostly s), 10% on O3 (mostly p), 7% on O5 (mostly p) and 7% on O2 (mostly p), and 2% on the half of the atoms that is furthest from the defect.", "bonds_and_near_distances_that_change_most_Å_from_+1_to_0": ["O3–Sb1 2.008 → 2.305", "O3–Zr3 2.517 → 2.235", "O5–Sb1 2.020 → 2.229", "O6–Sb1 2.098 → 2.277", "O7–Sb1 2.701 → 2.549", "Zr1–O5 2.369 → 2.241"], "columns": "atom | place at x = 0, in Å from the defect's middle | move to x = 1, in Å | moments at x = 0 and 1, in μB | Bader charges likewise", "nearest_atoms": ["Sb1 | 0.00 0.00 0.00 | 0.03 -0.06 -0.05 | 0.00 0.32 | 3.09 2.54", "O1 | 1.64 1.05 0.18 | 0.06 -0.02 -0.01 | 0.00 0.07 | -1.33 -1.33", "O2 | 1.01 -1.45 -0.88 | 0.09 -0.13 -0.01 | 0.00 0.09 | -1.33 -1.32", "O3 | -0.72 1.19 -1.45 | -0.05 0.25 -0.16 | 0.00 0.12 | -1.34 -1.34", "O4 | 0.71 -0.72 1.74 | 0.00 -0.02 0.00 | 0.00 0.04 | -1.34 -1.34", "O5 | -1.53 -1.12 0.70 | -0.11 -0.11 0.15 | 0.00 0.09 | -1.35 -1.36", "O6 | -1.09 1.43 1.08 | -0.08 0.06 0.01 | 0.00 0.06 | -1.37 -1.36", "O7 | -1.33 -1.29 -1.97 | 0.05 0.07 0.06 | 0.00 0.04 | -1.35 -1.36", "Zr1 | -0.48 -2.29 2.48 | -0.04 0.01 0.01 | 0.00 0.01 | 2.74 2.73", "Zr2 | -2.77 0.37 2.07 | 0.02 -0.01 -0.01 | 0.00 0.01 | 2.73 2.73", "Zr3 | 0.40 2.98 -2.81 | -0.05 -0.02 0.02 | 0.00 0.01 | 2.72 2.73"]}, "curves_in_HSE06": {"columns": "x | Q in u½Å | the cell's energy in eV above its own minimum, of Sb_Zr(+1) | of Sb_Zr(0). Brackets mark a point that the curve leaves out, as one charge's electrons are changing their state there or before it, and a dash one that wasn't obtained.", "points": ["-1.07 | -2.77 | 2.638 | –", "-0.82 | -2.13 | 1.434 | –", "-0.57 | -1.48 | 0.632 | –", "-0.31 | -0.81 | 0.175 | (1.773)", "0.00 | 0.00 | 0.000 | 1.147", "0.25 | 0.65 | 0.091 | 0.666", "0.50 | 1.30 | 0.341 | 0.297", "0.75 | 1.95 | 0.715 | 0.074", "1.00 | 2.59 | 1.192 | 0.000", "1.34 | 3.49 | 1.992 | 0.135", "1.72 | 4.47 | 3.070 | 0.598", "2.11 | 5.47 | 4.389 | 1.412", "2.49 | 6.47 | 5.998 | 2.630"]}, "host_crystal": {"primitive_cell_Å": ["5.1534 0.0000 -0.0098", "0.0000 5.2249 0.0000", "-0.8617 0.0000 5.2606"], "supercell_matrix": [[-1, -2, -1], [1, -2, 1], [-2, 1, 1]], "nearest_image_Å": 12.5, "means_over_directions_in_r²SCAN": {"optical_permittivity": 4.86, "static_permittivity": 20.1, "mean_longitudinal_optical_phonon_meV": 87}, "masses_of_one_band_and_valley_in_HSE06": {"electron": {"density_of_states": 3.1, "harmonic_mean": 1.4}, "hole": {"density_of_states": 3.3, "harmonic_mean": 2.6}}}, "notes_on_the_results": {"notes_with_values_in_HSE06_unless_they_name_another_method": ["Sb_Zr(0) is never the lowest charge (a negative U), by at least 0.37 eV: +1 and -1 are equal at 3.16 eV from the valence band's edge.", "In HISS the curves leave out one or more points at or between the minima, from where the energy or slope breaks from their trend, so barriers beyond that are less sure."]}, "run_times": ["HSE06 relaxation and search for lower electronic states in our DFT code, 3 runs (144 atoms): 23 to 26 s each on one H100.", "HSE06 in our DFT code: both charges' relaxations, the points of both curves, and the searches for lower electronic states (144 atoms): 154 s on one H100.", "HSE06 relaxation of the perfect supercell, and band edges in the primitive cell, in our DFT code (144 atoms): 16 s on one H200.", "HSE06 electron–phonon couplings with the band edges in our DFT code (144 atoms): 120 s on one H100.", "DD-r²SCAN in our DFT code: both charges' relaxations, the points of both curves, and the searches for lower electronic states (144 atoms): 196 s on one H100.", "DD-r²SCAN relaxation of the perfect supercell, and band edges in the primitive cell, in our DFT code (144 atoms): 24 s on one H200.", "HISS in our DFT code: both charges' relaxations, the points of both curves, and the searches for lower electronic states (144 atoms): 227 s on one H100.", "HISS relaxation of the perfect supercell, and band edges in the primitive cell, in our DFT code (144 atoms): 33 s on one H200.", "r²SCAN in our DFT code: both charges' relaxations, the points of both curves, and the searches for lower electronic states (144 atoms): 668 s on 32 vCPUs (AMD EPYC 9755).", "r²SCAN relaxation of the perfect supercell, and band edges in the primitive cell, in our DFT code (144 atoms): 12 s on 32 vCPUs (AMD EPYC)."]}